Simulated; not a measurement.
{"formula": "V3W3Si2", "space_group": "R32", "property": "optical response and colour of a metal", "method": {"name": "r²SCAN", "program": "dft", "known_error": "In our tests on 21 metals, its reflectance near 633 nm missed the measured one by 4 percentage points in the median, but by 19 to 28 in copper, TiN and AuAl₂, and in an earlier test by 38 in VN."}, "notes": ["The spectrum is that of independent particles, without local fields or spin–orbit coupling. The free electrons' damping isn't calculated, but taken as 0.1 eV. The transitions between bands are smeared by 0.1 eV, and their lifetimes, which would smooth peaks and dips, are left out.", "A reflectance is a flat surface's at normal incidence, and the colour is that of its mirror reflection in daylight. They and ε are means over polarisations. The film is free-standing and has that mean ε, and the sunlight is AM1.5G. The sphere is far smaller than the wavelength, and a value for a range is a mean over photon energy.", "The lowest plasmon is taken as the first energy at which ε₁ rises through zero with an ε₂ under 2, or under 5 if that zero is sharp. The strongest peak of energy loss can lie far higher. Over 8 eV ε₁ often grazes zero, so the plasmon can be many eV wide, and another zero could have counted. Its energy hasn't been tested against measurement."], "values": {"unscreened_plasma_energy_of_free_electrons_eV": 3.33, "polarisation_of_plasmon_and_onset": "none, as they are those of the mean ε", "lowest_plasmon_eV": 22.16, "interband_onset_eV": null, "reflectance_percent": {"450 nm": 57, "550 nm": 59, "633 nm": 59, "650 nm": 59}, "permittivity_at_633_nm": {"ε1": 8.0, "ε2": 34}, "interband_ε2": {"0.5 eV": 52, "0.75 eV": 53, "1 eV": 46, "1.25 eV": 41, "1.5 eV": 38, "2 eV": 34, "3 eV": 25, "5 eV": 11}, "colour_CIELAB": {"L*": 81, "a*": 0, "b*": 1, "C*": 1}, "sunlight_absorbed_by_an_opaque_piece_percent": 40, "daylight_through_a_10_nm_film_percent": 13, "width_of_hyperbolic_range_eV": 0.0, "absorption_of_a_small_sphere_in_water_um2_per_um3": {"400 to 700 nm": 8.7, "700 to 1350 nm": 3.2}, "mean_interband_ε2_from_800_to_2500_nm": 46}, "structure": {"cell": {"a": 6.776, "c": 8.291}, "sites": [["V", "9d", 0.252, 0, 0], ["W", "9e", 0.751, 0, 0.5], ["Si", "6c", 0, 0, 0.2426]], "relaxed_in": "r²SCAN", "starting_structure": "a calculated one, made by putting other elements into a structure from the Materials Project or the Crystallography Open Database and relaxing it with the learned potential PET-OMat"}, "ground_state": {"method": "r²SCAN", "program": "dft", "energy_above_hull_meV_per_atom": 0, "magnetic_order": "none"}, "notes_on_the_results": {"notes": ["The free electrons' plasma energy is 3.33 eV (3.3 across c and 3.4 along c). The mean ε₁ first rises through zero at 0.48 eV, but with an ε₂ of 63 that is too damped to count as a plasmon. The lowest zero that is sharp, or has little loss, is the plasmon at 22.16 eV.", "The mean ε₂ of the transitions between bands is already over 1 at 0.3 eV, the lowest energy that is looked at, so no onset is given. A clear window, in which it stays under 1 just above the plasmon, is looked for only where the plasmon lies under 5 eV.", "The absorption of a small sphere of it in water has no strong, clear peak between 0.5 and 5 eV, but rises to 48 μm² per μm³ by 5 eV. The sphere's plasmon needs ε₁ near −3.5 and a small ε₂.", "From 2.91 eV to 3.12 eV, ε₁ is negative for one polarisation and positive for another, and that is the widest of several such stretches. But to count as hyperbolic it has to be larger in size than ε₂ in both, and no such range is 0.05 eV wide. Within that stretch it comes nearest at 3.00 eV, where ε is −1.4 + 25i across c and 1.2 + 25i along c."]}, "run_times": {"this_property": ["r²SCAN single point with independent-particle optics (8 atoms, 9×9×9 k-mesh, 65 empty bands, k·p interpolation between the k-points): 10 min on 4 vCPUs (AMD EPYC)."]}}